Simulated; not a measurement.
{"fragment": "CH3C(O)2CHC(CH)O", "formula": "C5H5O3", "face": "Ru(10-11)", "about": "Part of a network of reactions for the thermal atomic layer deposition of Ru on itself. The slab was cut from the crystal at rev-vdW-DF2's lattice (a = 2.711, c = 4.276 Å), and is 6.5 Å thick, with its lowest 50% of atoms held. In rev-vdW-DF2 its surface energy is 10% above that of the lowest face that was tried, (0001). In rev-vdW-DF2's tests of this slab with Cl, CO and an adatom, a finer k-mesh than the energies' moved an energy of adsorption by up to 0.02 eV (1.0%), a wider cell (where the site was the same) by 0.008 eV (0.4%), and more held layers by 0.09 eV (4.8%), where the percentages are of those energies' mean size.", "method": "Plane-wave PAW DFT. rev-vdW-DF2 made the structures and vibrations, from starts that learned potentials proposed, and r²SCAN+rVV10, optB88-vdW and RPBE are single points on those structures. optB88-vdW is close kin to rev-vdW-DF2, so their agreement shows little, and RPBE has no dispersion, so it binds large fragments too weakly. A star marks what is adsorbed. Each fragment is alone in its cell on a clean face, where a film that grows is crowded and rough. Energies are electronic, with no zero-point energy unless they say so. The slab is Ru56, with its lowest 28 atoms held, in a cell of 0.93 nm² by 25 Å, with a dipole correction. Its k-mesh is 2×2 shifted for structures and 3×3 for energies, which are extrapolated from a Gaussian smearing of 0.2 eV. Each energy had a search for lower electronic states. rev-vdW-DF2's also tested for a magnet, and the other methods have spin only where it found one. Free molecules and solids were relaxed in rev-vdW-DF2 too, in cells and meshes of their own, and each method has one cutoff for them and the slab. Atoms count as bonded within 1.22 times the sum of their covalent radii plus 0.1 Å, and hollows of different stacking aren't told apart. Wavenumbers are with the slab held still, so by the reduced mass the stretch of a bond to one of its atoms is too low, by up to about half where that atom is much the lighter.", "search": "The learned potential PET-MAD relaxed 112 starts, which were made by docking it at random sites. It then tried 96 changes to the lowest. Another learned potential relaxed 144 more starts. DFT relaxed 5 of the proposed structures.", "known_errors": ["Against 9 binding energies of H, O and small molecules on Ru, Rh and Ir, derived from measurements, the mean absolute error was 0.33 eV (29% of the mean size) in rev-vdW-DF2, 0.49 (43%) in r²SCAN+rVV10, 0.33 (29%) in optB88-vdW and 0.29 (25%) in RPBE. In rev-vdW-DF2, all of them were too strong. RPBE's error is mostly that of NH₃ and two alkanes, which it binds too weakly or not at all. In rev-vdW-DF2, 7 differences between them of over 0.2 eV (0.61 on average) were 25% off, and 100% had the right sign. So rev-vdW-DF2 missed our pass mark (0.2 eV and 25%, with differences under 50% off and 85% right in sign). Trends between faces are barely tested. No measured case had a halogen, a precursor or a large ligand, or was on Mo or a compound.", "A random 75 early fragments were searched again, about three times as hard and from another seed. In rev-vdW-DF2 that found a state over 0.1 eV lower (3% of a mean formation energy) in 6 of them, by at most 0.8 eV. The larger ones among them had had about 50 to 65 starts on PET-MAD, where later ones have 112."], "first_starts_that_became_something_else_on_PET-MAD": {"CH3C(O)CHC(CH)O* + O*": 30, "cyclo[C(CH3)(O)CH(C(CH)(O))O]*": 5, "cyclo[C(O)CH(C(CH3)(O)2)CH]*": 4, "cyclo[C(CH3)(O)CHC(O)CHO]*": 3, "others": 7}, "formation_energy_eV": {"reaction": "5 CH4(g) + 3 H2O(g) → CH3C(O)2CHC(CH)O* + 10.5 H2(g)", "rev-vdW-DF2": 4.17, "r²SCAN+rVV10": 4.59, "optB88-vdW": 4.14, "RPBE": 7.27, "range": "3.13 eV, 62% of their mean size (0.45 eV without RPBE)", "signs": "agree"}, "in_rev-vdW-DF2": {"bonded": "C to 2 Ru; C to 1 Ru (×2); O to 2 Ru (×3)", "bonds_to_the_slab_Å": {"C1–Ru(s)": [2.05, 2.1], "C3–Ru(s)": [2.18], "O4–Ru(s)": [2.15, 2.29], "C5–Ru(s)": [2.17], "O12–Ru(s)": [2.04, 2.14], "O13–Ru(s)": [2.06, 2.18]}, "own_bonds_Å": {"C1–C3": 1.48, "C3–O4": 1.39, "C3–C5": 1.45, "C5–C7": 1.53, "C7–C8": 1.52, "C7–O12": 1.44, "C7–O13": 1.45}, "bader_charge_e": -1.82, "bader_charges_e": {"C1": -0.33, "C3": 0.42, "O4": -0.97, "C5": -0.14, "C7": 0.87, "C8": 0.04, "O12": -0.94, "O13": -0.94}, "work_function_eV": {"clean": 5.2, "with_it": 4.59}, "d_band_centre_of_the_bonded_atoms_when_clean_eV": -1.38, "largest_move_of_a_slab_atom_Å": 0.22, "wavenumbers_cm-1": "146 155 174 214 234 243 312 340 352 393 437 451 487 501 539 569 607 638 668 746 790 829 872 914 1020 1043 1068 1089 1146 1216 1312 1349 1422 1427 2895 2956 2986 3031 3039", "poses_and_their_eV_above_it_on_the_structures_mesh": [["C to 2 Ru; C to 1 Ru (×2); O to 2 Ru (×3)", 0.0], ["C to 2 Ru; C to 1 Ru (×2); O to 2 Ru (×2); O to 1 Ru", 0.04], ["C to 2 Ru (×2); O to 1 Ru (×3); C to 1 Ru", 0.35], ["C to 2 Ru; C to 1 Ru (×2); O to 1 Ru (×2); O to 2 Ru", 0.37]], "structure_Å": "C1 0.00 0.00 1.43; H2 -0.58 -0.12 2.36; C3 1.39 0.50 1.58; O4 2.43 -0.41 1.60; C5 1.68 1.89 1.84; H6 2.65 2.08 2.32; C7 0.64 2.96 2.21; C8 0.56 3.20 3.70; H9 -0.18 3.99 3.90; H10 0.26 2.28 4.22; H11 1.54 3.53 4.08; O12 -0.68 2.67 1.72; O13 0.92 4.21 1.55; Ru(s) -0.76 -1.33 0.07; Ru(s) -0.85 1.41 0.12; Ru(s) 1.83 1.52 -0.30; Ru(s) 1.88 -1.28 -0.28; Ru(s) 4.05 0.09 0.06; Ru(s) -0.81 4.20 0.22; Ru(s) 1.87 4.17 -0.28"}, "run_times": ["a search for a fragment's poses with the learned potential PET-MAD (69 atoms): 448 s on 16 vCPUs (AMD EPYC).", "relaxations with a learned potential, and not DFT (69 atoms): 26 s on one shared H100.", "rev-vdW-DF2 relaxation of a slab, 6 runs (56 to 69 atoms): 27 to 122 s each on 16 vCPUs (AMD EPYC, Intel Xeon).", "rev-vdW-DF2 single point on a slab, with a search for lower electronic states, 4 runs (56 to 69 atoms): 19 to 429 s each on 16 vCPUs (AMD EPYC, Intel Xeon).", "r²SCAN+rVV10 single point on a slab, with a search for lower electronic states, 2 runs (56 to 69 atoms): 107 to 300 s each on 16 vCPUs (AMD EPYC, Intel Xeon).", "optB88-vdW single point on a slab, with a search for lower electronic states, 2 runs (56 to 69 atoms): 46 to 68 s each on 16 vCPUs (AMD EPYC, Intel Xeon).", "RPBE single point on a slab, with a search for lower electronic states, 2 runs (56 to 69 atoms): 29 to 100 s each on 16 vCPUs (AMD EPYC, Intel Xeon).", "rev-vdW-DF2 force constants of an adsorbate by finite differences in the DFT code, 3 runs (69 atoms): 408 to 744 s each on 16 vCPUs (Intel Xeon)."]}